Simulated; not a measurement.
{"formula": "BaCl2", "space_group": "Fm-3m", "property": "relaxed structure and formation energy", "method": {"name": "r²SCAN+rVV10", "program": "dft", "known_error": "On compounds with a large volume per atom in our tests, it missed measured formation enthalpies by 0.06 eV per atom and volumes by 1.7% on average. Its competing phases and elements may have used one too. Put on one zero, their energies agreed within 0.13 meV per atom in nine of ten, but about one magnetic run in fifty ended in another state."}, "notes": ["A learned potential took the relaxation's first steps, and DFT finished it. No distortion of lower symmetry was looked for, except any that an order of spins or orbitals brings, so the crystal may be unstable against one.", "The hull is built from a list of measured and predicted phases of these elements, in the same method. Most of those were relaxed by a learned potential and then loosely by DFT, which in a few left the potential's cell as it was.", "The formation energy is relative to bcc Ba and Cl₂ molecules.", "A real form can lie above another if it is made at high pressure or temperature. DFT can also misrank two forms, as r²SCAN puts rutile above anatase, and hcp Co above bcc.", "The gap of a halide in r²SCAN+rVV10 is typically 25 to 35% too narrow, by our tests."], "structure": {"cell": {"a": 7.291}, "sites": [["Ba", "4a", 0, 0, 0], ["Cl", "8c", 0.25, 0.25, 0.25]], "relaxed_in": "r²SCAN+rVV10", "before_relaxation": {"source": "a measured one from the Crystallography Open Database", "space_group": "Fm-3m", "cell": {"a": 7.34}, "sites": [["Ba", "4a", 0, 0, 0], ["Cl", "8c", 0.25, 0.25, 0.25]]}}, "values": {"formation_energy_eV_per_atom": -3.014, "energy_above_hull_meV_per_atom": 15, "cohesive_energy_eV_per_atom": 4.63, "band_gap_eV": 5.98, "gap_is_direct": true, "least_direct_gap_eV": 5.98, "density_g_per_cm3": 3.57, "volume_Å3_per_atom": 32.3, "magnetic_order": "none", "dimensions_of_bonding": 3, "is_polar": false, "nearest_neighbours_Å": {"Ba–Cl": 3.16}, "neighbours": {"Ba": "8 Cl at 3.16 Å [BaCl₈ cube]", "Cl": "4 Ba at 3.16 Å"}, "lowest_mixture_of_other_formulas": [{"formula": "Cl2", "space_group": "Cmce", "share_of_atoms": 0.667, "formation_energy_eV_per_atom": -0.207, "structure_is_from": "the Materials Project"}, {"formula": "Ba", "share_of_atoms": 0.333}], "energy_above_that_mixture_meV_per_atom": -2876}, "measured": ["Measured at an unlisted temperature: a = 7.340 Å (Wyckoff, Crystal Structures, volume 1, 1963; COD 9009003). The relaxed volume is 2.0% smaller.", "The measured melting point is 1235 K, by differential scanning calorimetry (Alders et al., Nuclear Materials and Energy, 2026).", "Measured on BaCl2 (Pnma): cohesive energy 305.5 kcal/mol.", "Measured on BaCl2 (Pnma): cohesive energy 4.42 eV per atom (heats of formation).", "Measured on BaCl2 (Pnma): cohesive energy 305.5 kcal/mol, or 4.416 eV per atom.", "Measured on BaCl2 (Pnma): density 3.856 g/cm³ (297 K).", "Measured on BaCl2 (α, monoclinic): density 3.856 g/cm³ (297 K).", "Measured on BaCl2 (Pnma): density 3.9 g/cm³ (298 K).", "Measured on BaCl2 (Pnma): formation enthalpy -205.28 kcal/mol (291 K).", "Measured on BaCl2 (Pnma): formation enthalpy -860.1 kJ/mol (298.15 K).", "Measured: volume 32.95 Å³/atom (diffraction)."], "notes_on_the_results": {"notes": ["Through its 8 Cl, Ba shares edges with 12 Ba.", "The crystal lies 15 meV per atom above another structure of this formula, a measured one (COD 1528836) in space group Pnma. That structure has a formation energy of −3.030 eV per atom and 28.9 Å³ per atom, and is listed with 12 atoms in its primitive cell. On its own mesh of k-points, that structure's gap is 5.5 eV in r²SCAN+rVV10.", "The relaxed crystal is itself among the listed phases, one from the Materials Project, and the Materials Project or the COD lists a sample in its space group.", "No moments survive from a start with parallel spins.", "The band gap is direct, at X."]}, "run_times": {"relaxation_and_ground_state": ["r²SCAN+rVV10 single point, 2 runs (3 atoms): 5 s (5×5×5 k-mesh, spin-polarised) and 5 s (7×7×7 k-mesh) on 4 vCPUs (AMD EPYC).", "r²SCAN+rVV10 relaxation (3 atoms, 5×5×5 k-mesh, 4 steps): 6 s on 4 vCPUs (AMD EPYC).", "r²SCAN+rVV10 single point with band energies, 2 runs (3 atoms, 5×5×5 k-mesh): 4 s (bands at 31 k-points) and 5 s (bands at 3 k-points) on 4 vCPUs (AMD EPYC).", "Together these used 1.7 vCPU-minutes."]}}